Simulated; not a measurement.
{"formula": "RbY(SeO3)2", "space_group": "Pnma", "property": "spin–orbit splittings at the band edges", "method": {"name": "r²SCAN with spin–orbit coupling", "program": "dft", "known_error": "In our tests on 11 semiconductors with no atom heavier than tellurium, r²SCAN's split-off energies were typically 5% under the measured ones (in Carrier and Wei, arXiv:cond-mat/0403409), while its gaps are usually too narrow, and its spin splittings have had only one test against measurement (Sakano et al., arXiv:1205.3005)."}, "notes": ["The bands, and so the gap, were made self-consistent with spin–orbit coupling, with no atom moved.", "The crystal has an inversion, which with time reversal keeps every level twofold, so no band's spins are split.", "Coordinates of k are in the reciprocal axes of the conventional cell.", "The remaining notes are on the crystal's structure and ground state.", "The gap in r²SCAN is typically 20 to 30% too narrow, by our tests."], "values": {"r²SCAN_gap_without_the_coupling_eV": 4.77, "r²SCAN_gap_with_the_coupling_eV": 4.76, "valence_top_at": "Γ", "conduction_bottom_at": "near k = (0, 0.12, 0.42)", "valence_spin_splitting_meV": 0, "valence_spin_splitting_coefficient_α_eV_Å": 0, "conduction_spin_splitting_meV": 0, "conduction_spin_splitting_coefficient_α_eV_Å": 0}, "structure": {"cell": {"a": 13.838, "b": 5.78, "c": 8.812}, "sites": [["Rb", "4c", 0.1265, 0.25, 0.009], ["Y", "4c", 0.399, 0.25, 0.1904], ["Se", "4c", 0.2028, 0.25, 0.4824], ["Se", "4c", 0.4379, 0.25, 0.7856], ["O", "4c", 0.3191, 0.25, 0.4172], ["O", "4c", 0.4749, 0.25, 0.9677], ["O", "8d", -0.0001, 0.5216, 0.2122], ["O", "8d", 0.205, 0.0211, 0.6029]], "relaxed_in": "r²SCAN", "starting_structure": "a measured one from the Crystallography Open Database"}, "ground_state": {"method": "r²SCAN", "program": "dft", "energy_above_hull_meV_per_atom": 0, "magnetic_order": "none"}, "notes_on_the_results": {"notes": ["Without the coupling, neither edge is a threefold level that lies clear of the other bands, so no split-off energy is given."]}, "run_times": {"this_property": ["r²SCAN+SOC single point with band energies (40 atoms, 12 k-points, with a search for the band edges over many further k-points): 35 s on 16 vCPUs (AMD EPYC)."]}}